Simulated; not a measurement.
{"formula": "YMgAg6", "space_group": "C2/m", "property": "orbital make-up of the electronic states", "method": {"name": "r²SCAN, with Löwdin's projections of the states", "program": "our DFT code", "known_error": "In our tests on 61 crystals, our DFT code and VASP agreed within 0.05 eV on a centre and 1 point on a share nine times in ten, but another choice of orbitals often changes a share by 10 to 60% of itself, and typically moves a centre by 0.1 eV, or by 0.3 for an early metal's d and 0.7 for a metal's p."}, "notes": ["Our DFT code projects the states on free atoms' orbitals, made orthogonal by Löwdin's method, and our own script averages over energy, so counts and shares are approximate.", "A shell's centre is the mean energy of the middle 80% of its filled states, over all its element's atoms, and its marks are the means around their 10% and 90% points. Its count includes its share of the bonds, so a formally empty shell has one too.", "Energies are from the Fermi level, and states are counted down to −12 eV, or −17 for Y 4d. A shell may have gaps between its marks, so its centre is a mean and needn't be a level. Weight in a distant band can pull a mark far out, and the centre too.", "Densities of states are of both spins, and are converged to about 5%, except beside narrow peaks and in dips. Those at the Fermi level are averaged over about 0.1 eV, so beside a steep edge they take in its tail.", "The d shell of Y is wide enough to take in part of the neighbours' states, so its weight in the filled states and at the Fermi level can be too high."], "caution": "Some of these results are doubtful; see the notes after them.", "values": {"filled_shells": {"Y 4d": {"electrons_per_atom": 2.3, "centre_eV": -2.4, "lower_mark_eV": -5.9, "upper_mark_eV": -0.2}, "Ag 4d": {"electrons_per_atom": 9.8, "centre_eV": -5.05, "lower_mark_eV": -6.1, "upper_mark_eV": -4.0}}, "states_at_the_fermi_level_per_eV_per_atom": 0.4, "mean_states_per_eV_per_atom_in_ranges_from_the_fermi_level": {"−1.5 to 0 eV": 0.34, "−0.3 to 0 eV": 0.41, "0 to 0.3 eV": 0.36, "0 to 1.5 eV": 0.32}, "shares_at_the_fermi_level_percent": {"Y 4d": 37, "Ag 4d": 8, "the rest": 55}, "states_at_the_fermi_level_per_eV_per_atom_of_its_element": {"Y 4d": 1.2, "Ag 4d": 0.044}}, "structure": {"cell": {"a": 9.3, "b": 4.281, "c": 8.462, "beta": 116.81}, "sites": [["Y", "2a", 0, 0, 0], ["Mg", "2c", 0, 0, 0.5], ["Ag", "4i", 0.2473, 0, 0.8611], ["Ag", "4i", 0.2512, 0, 0.3855], ["Ag", "4i", 0.4936, 0, 0.2565]], "relaxed_in": "r²SCAN", "starting_structure": "a calculated one from the Alexandria database"}, "ground_state": {"method": "r²SCAN", "program": "our DFT code", "energy_above_hull_meV_per_atom": 36, "magnetic_order": "none"}, "notes_on_the_results": {"notes": ["Within 1.5 eV of the Fermi level the density of states, per eV and atom and averaged over about 0.1 eV, is highest (0.41) at −0.10 eV. Within 1.5 eV of the Fermi level it is lowest (0.25) at the lower end of that range.", "The rest of the states lies in shells that aren't named, such as most elements' outer s, or in no orbital, as between the atoms. At the Fermi level it is so large that the named shells are a poor description. Most metals' empty p shells aren't projected on, so their neighbours' counts and shares take in part of that weight."]}, "run_times": {"this_property": ["Our DFT code, r²SCAN single point with density of states (8 atoms, 10×10×10 k-mesh, 18×18×18 k-mesh for the density of states): 80 s on 16 vCPUs (AMD EPYC)."]}}